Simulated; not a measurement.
{"formula": "Er2Ni2In", "space_group": "Cmmm", "property": "Bader charges", "method": {"name": "r²SCAN, with Bader's analysis of the density", "program": "our DFT code", "known_error": "In our tests on ten compounds of lanthanides with 4f in the core, our DFT code's charge on the lanthanide was 0.03 to 0.08 e higher than VASP's, and no other element's differed by more."}, "notes": ["A Bader charge is not an oxidation state: in a salt it's usually smaller, and in an alloy it also counts how the atoms share the space.", "Our own script averages the atoms' charges, and gives any maximum of the density on a bond between two like atoms of a non-metal or metalloid to those atoms.", "Electrons between the atoms, as in an electride, count as an atom's unless the density has a maximum there.", "The remaining notes are on the crystal's structure and ground state.", "Er is calculated as trivalent, with its 4f electrons held in the core, so their moment and levels are left out. Its PAW file is pslibrary's, regenerated with an added f projector that was set by agreement with VASP."], "structure": {"cell": {"a": 3.859, "b": 14.092, "c": 3.597}, "sites": [["Er", "4i", 0, 0.139, 0], ["Ni", "4j", 0, 0.3008, 0.5], ["In", "2c", 0.5, 0, 0.5]], "relaxed_in": "r²SCAN", "starting_structure": "a calculated one from the Materials Project"}, "values": {"mean_charges_e": {"Er": 1.47, "Ni": -1.05, "In": -0.85}, "mean_basin_volumes_Å3": {"Er": 16.4, "Ni": 17.8, "In": 29.5}}, "ground_state": {"method": "r²SCAN", "program": "our DFT code", "energy_above_hull_meV_per_atom": 0, "magnetic_order_without_4f_moments": "none"}, "run_times": {"this_property": ["Our DFT code, r²SCAN single point with Bader charges (5 atoms, 896 k-points): 29 s on 4 vCPUs (AMD EPYC)."]}}